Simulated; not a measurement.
{"formula": "Ac2O(CN2)2", "space_group": "C2/c", "property": "electric field gradients and quadrupole couplings", "method": {"name": "r²SCAN", "program": "dft", "known_error": "In our tests on 74 crystals, 83 quadrupole couplings of various elements lay typically 10% from the measured ones, and within 25% four times in five, though small ones can be far off."}, "notes": ["The gradients are for atoms at rest. Vzz is the tensor's principal value of largest size. A coupling is the size of eQVzz/h, for the isotope's tabulated quadrupole moment Q (Stone, IAEA, INDC(NDS)-0833, 2021). A site's number counts its element's sites in the structure's order.", "We haven't compared a gradient at Ac with measurement, so the known error doesn't cover it.", "The values leave out spin–orbit coupling.", "The remaining notes are on the crystal's structure and ground state.", "The gap in r²SCAN is typically 20 to 30% too narrow, by our tests."], "structure": {"cell": {"a": 14.002, "b": 6.484, "c": 6.274, "beta": 105.42}, "sites": [["Ac", "8f", 0.1016, 0.215, 0.0771], ["C", "8f", 0.1511, 0.2719, 0.6124], ["O", "4e", 0, 0.9766, 0.25], ["N", "8f", 0.0916, 0.3795, 0.478], ["N", "8f", 0.2066, 0.1583, 0.7466]], "relaxed_in": "r²SCAN", "starting_structure": "a guess, made by putting other elements into another crystal's structure, and relaxing or resizing it with learned potentials"}, "values": {"sites": {"Ac": {"Vzz_1e21_V_per_m2": -28.4, "asymmetry": 0.64}, "C": {"Vzz_1e21_V_per_m2": -4.06, "asymmetry": 0.06}, "O": {"Vzz_1e21_V_per_m2": -0.68, "asymmetry": 0.68, "isotope": "17O", "quadrupole_coupling_size_MHz": 0.422, "highest_NQR_line_MHz": 0.118}, "N1": {"Vzz_1e21_V_per_m2": 1.4, "asymmetry": 0.34, "Vzz_axis": "towards a neighbouring C", "isotope": "14N", "quadrupole_coupling_size_MHz": 0.694, "highest_NQR_line_MHz": 0.58}, "N2": {"Vzz_1e21_V_per_m2": -1.03, "asymmetry": 0.79, "Vzz_axis": "at 75° to its shortest bond (to C)", "isotope": "14N", "quadrupole_coupling_size_MHz": 0.51, "highest_NQR_line_MHz": 0.484}}}, "ground_state": {"method": "r²SCAN", "program": "dft", "energy_above_hull_meV_per_atom": 0, "magnetic_order": "none"}, "notes_on_the_results": {"notes": ["By Löwdin's projections, N1's p orbital along the axis of Vzz holds 1.31 electrons, and the two across it 1.37 each on average; N2's p orbital along the axis of Vzz holds 1.37 electrons, and the two across it 1.33 each on average. These counts move charge from anions to cations, so they compare only between sites with like neighbours, and to about 0.03 electron. In our tests an imbalance of under 0.2 electron followed the gradient poorly."]}, "run_times": {"this_property": ["r²SCAN single point with electric field gradients (18 atoms, 144 k-points): 16 s on 16 vCPUs (Intel Xeon).", "r²SCAN single point (18 atoms, 144 k-points): 20 s on 16 vCPUs (Intel Xeon).", "Together these used 9.6 vCPU-minutes."]}}